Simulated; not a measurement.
{"formula": "Co3Zn2", "space_group": "R-3m", "property": "optical response and colour of a metal", "method": {"name": "r²SCAN", "program": "dft", "known_error": "In our tests on 21 metals, its reflectance near 633 nm missed the measured one by 4 percentage points in the median, but by 19 to 28 in copper, TiN and AuAl₂, and in an earlier test by 38 in VN."}, "notes": ["The spectrum is that of independent particles, without local fields or spin–orbit coupling. The free electrons' damping isn't calculated, but taken as 0.1 eV. The transitions between bands are smeared by 0.1 eV, and their lifetimes, which would smooth peaks and dips, are left out.", "A reflectance is a flat surface's at normal incidence, and the colour is that of its mirror reflection in daylight. They and ε are means over polarisations. The film is free-standing and has that mean ε, and the sunlight is AM1.5G. The sphere is far smaller than the wavelength, and a value for a range is a mean over photon energy.", "These are the figures of the magnetic order that is given, and can change much with that order. The plasma energy and colour can be far off if the moments are false.", "The lowest plasmon is taken as the first energy at which ε₁ rises through zero with an ε₂ under 2, or under 5 if that zero is sharp. The strongest peak of energy loss can lie far higher. Over 8 eV ε₁ often grazes zero, so the plasmon can be many eV wide, and another zero could have counted. Its energy hasn't been tested against measurement.", "The remaining notes are on the crystal's structure and ground state.", "r²SCAN puts the magnetic metals Cr, Fe and Co too low in energy beside many of their compounds, so one that has been made can seem unstable, most of all where that element is among its competing phases.", "r²SCAN can give a metal moments that are too large, or that the real one lacks, and can choose the wrong order."], "caution": "The crystal's structure or ground state is in some doubt; see the notes after the results.", "values": {"unscreened_plasma_energy_of_free_electrons_eV": 4.33, "polarisation_of_plasmon_and_onset": "none, as they are those of the mean ε", "lowest_plasmon_eV": 13.49, "interband_onset_eV": null, "reflectance_percent": {"450 nm": 56, "550 nm": 62, "633 nm": 63, "650 nm": 63}, "permittivity_at_633_nm": {"ε1": -6.1, "ε2": 27}, "interband_ε2": {"0.5 eV": 64, "0.75 eV": 49, "1 eV": 54, "1.25 eV": 45, "1.5 eV": 39, "2 eV": 27, "3 eV": 16, "5 eV": 8.4}, "plasmonic_quality_−ε1/ε2_at_633_nm": 0.22, "colour_CIELAB": {"L*": 83, "a*": -1, "b*": 5, "C*": 5}, "sunlight_absorbed_by_an_opaque_piece_percent": 35, "daylight_through_a_10_nm_film_percent": 18, "width_of_hyperbolic_range_eV": 0.0, "absorption_of_a_small_sphere_in_water_um2_per_um3": {"400 to 700 nm": 14, "700 to 1350 nm": 3.5}, "mean_interband_ε2_from_800_to_2500_nm": 49}, "structure": {"cell": {"a": 2.548, "c": 31.326}, "sites": [["Co", "3a", 0, 0, 0], ["Co", "6c", 0, 0, 0.1975], ["Zn", "6c", 0, 0, 0.4015]], "relaxed_in": "r²SCAN", "starting_structure": "a calculated one from the Alexandria database"}, "ground_state": {"method": "r²SCAN", "program": "dft", "energy_above_hull_meV_per_atom": 86, "magnetic_order": "ferrimagnetic", "kind_of_order_is_decided_in_this_method": false}, "notes_on_the_results": {"notes": ["The mean ε₁ first rises through zero at 0.73 eV, but with an ε₂ of 53 that is too damped to count as a plasmon. The lowest zero that is sharp, or has little loss, is the plasmon at 13.49 eV.", "The mean ε₂ of the transitions between bands is already over 1 at 0.3 eV, the lowest energy that is looked at, so no onset is given. A clear window, in which it stays under 1 just above the plasmon, is looked for only where the plasmon lies under 5 eV.", "At 633 nm, depending on the polarisation, it reflects 62% across c and 66% along c, a contrast of 4 points.", "The absorption of a small sphere of it in water has no strong, clear peak between 0.5 and 5 eV, but rises to 64 μm² per μm³ by 5 eV. The sphere's plasmon needs ε₁ near −3.5 and a small ε₂.", "From 0.95 eV to 1.02 eV, ε₁ is negative for one polarisation and positive for another. But to count as hyperbolic it has to be larger in size than ε₂ in both, and no such range is 0.05 eV wide. Within that stretch it comes nearest at 0.99 eV, where ε is 1.5 + 51i across c and −2.4 + 67i along c.", "The remaining notes are on the crystal's structure and ground state.", "The magnetic order is undecided, since the lowest states are too close to rank with confidence."]}, "run_times": {"this_property": ["r²SCAN single point with independent-particle optics (5 atoms, 1,600 k-points, 75 bands, k·p interpolation between the k-points, spin-polarised): 2.5 min on 4 vCPUs (Intel Xeon)."]}}